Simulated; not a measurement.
{"formula": "V2GeN", "space_group": "R-3m", "property": "relaxed structure and formation energy", "method": {"name": "r²SCAN", "program": "dft", "known_error": "On magnetic metals in our tests, it missed measured formation enthalpies by 0.08 eV per atom and volumes by 2% on average. Its competing phases and elements may have used any of our builds. Put on one zero, their energies agreed within 0.13 meV per atom in nine of ten, but about one magnetic run in fifty ended in another state."}, "notes": ["The hull is built from a list of measured and predicted phases of these elements, in the same method. Most of those were relaxed by a learned potential and then loosely by DFT, which in a few left the potential's cell as it was.", "In our tests the cohesive energies of 22 transition metals missed by 0.4 eV per atom on average, and a compound carries its elements' errors in proportion.", "The states at the Fermi level are averaged over about 0.1 eV.", "The formation energy is relative to bcc V, diamond Ge and N₂ molecules.", "r²SCAN can give a metal moments that are too large, or that the real one lacks, and can choose the wrong order."], "structure": {"cell": {"a": 3.007, "c": 18.588}, "sites": [["V", "6c", 0, 0, 0.2229], ["Ge", "3a", 0, 0, 0], ["N", "3b", 0, 0, 0.5]], "relaxed_in": "r²SCAN", "before_relaxation": {"source": "a calculated one from the Alexandria database", "space_group": "C2/m", "cell": {"a": 5.211, "b": 2.925, "c": 6.697, "beta": 109.43}, "sites": [["V", "4i", 0.2383, 0, 0.665], ["Ge", "2a", 0, 0, 0], ["N", "2d", 0, 0.5, 0.5]]}}, "values": {"formation_energy_eV_per_atom": -0.792, "energy_above_hull_meV_per_atom": 67, "cohesive_energy_eV_per_atom": 5.29, "band_gap_eV": 0.0, "states_at_fermi_level_per_eV_per_atom": 0.52, "unenhanced_sommerfeld_coefficient_mJ_per_K2_per_mol_of_atoms": 1.22, "density_g_per_cm3": 6.45, "volume_Å3_per_atom": 12.13, "magnetic_order": "antiferromagnetic", "kind_of_order_is_decided_in_this_method": true, "net_moment_μB_per_formula_unit": 0.0, "dimensions_of_bonding": 3, "is_polar": false, "nearest_neighbours_Å": {"V–N": 2.03, "V–Ge": 2.69}, "neighbours": {"V": "3 N at 2.03 Å, 3 Ge at 2.69 Å and 9 V (3 at 2.72 and 6 at 3.01 Å)", "Ge": "6 V at 2.69 Å and 6 Ge at 3.01 Å [cuboctahedron]", "N": "6 V at 2.03 Å [NV₆ octahedron, angles 84 to 96°]"}, "lowest_mixture_of_other_formulas": [{"formula": "V10Ge6N", "space_group": "P-31m", "share_of_atoms": 0.472, "formation_energy_eV_per_atom": -0.543, "structure_is_by_analogy": true}, {"formula": "VN", "space_group": "P-6m2", "share_of_atoms": 0.444, "formation_energy_eV_per_atom": -1.355, "structure_is_from": "the Materials Project"}, {"formula": "Ge", "share_of_atoms": 0.083}], "energy_above_that_mixture_meV_per_atom": 67}, "measured": ["Measured on V2GeN (P63/mmc): band gap 0 eV (metallic, no gap)."], "notes_on_the_results": {"notes": ["DFT reaches this structure both by itself and after a learned potential has taken the relaxation's first steps. No distortion of lower symmetry was looked for, except any that an order of spins or orbitals brings, so the crystal may be unstable against one.", "The crystal's relaxation began in space group C2/m with 4 atoms in the primitive cell, and ended within 0.03 Å of the higher symmetry of space group R-3m.", "Through its 3 N, V shares edges with 3 V, and corners with 9 V (V–N–V 96 to 180°). That count leaves out Ge.", "Another structure of this formula, one from OQMD in space group P6_3/mmc, lies 19 meV per atom below the crystal. That structure has a formation energy of −0.811 eV per atom and 11.9 Å³ per atom, and is listed with 8 atoms in its primitive cell. On its own mesh of k-points, that structure's gap is zero in r²SCAN (a full calculation may find another magnetic order, and a gap that differs by about 1 eV)."]}, "run_times": {"relaxation_and_ground_state": ["The learned potential PET-OMat, first guess at the structure, which DFT may not use (4 atoms): 4 s on 4 vCPUs (AMD EPYC).", "r²SCAN single point, 11 runs (4 atoms): from 6 s (192 k-points, spin-polarised) to 26 s (864 k-points, spin-polarised, light settings) on 4 vCPUs (Intel Xeon), summing to 2.4 min.", "r²SCAN single point, 14 runs (8 atoms, spin-polarised, light settings): from 4 s (507 k-points) to 12 s (480 k-points) on 16 vCPUs (Intel Xeon), summing to 1.9 min.", "r²SCAN relaxation, 9 runs: from 8 s (4 atoms, 845 k-points, spin-polarised, 6 steps) to 54 s (4 atoms, 4,608 k-points, 7 steps) on 16 vCPUs (Intel Xeon), summing to 3.3 min.", "r²SCAN relaxation (4 atoms, 288 k-points, 5 steps): 9 s on 4 vCPUs (Intel Xeon).", "r²SCAN single point with band energies (8 atoms, 1,024 k-points, bands at 659 k-points, spin-polarised): 23 s on 16 vCPUs (Intel Xeon).", "Together these used 99 vCPU-minutes."]}}